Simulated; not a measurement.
{"formula": "MnC2H3PO6·2H2O", "space_group": "P2_1/c", "property": "a calculation that gave no result", "of": {"calculation": "magnetocrystalline anisotropy", "settings": {"functional": "r2SCAN", "self-consistent": false}}, "method": {"name": "magnetocrystalline anisotropy, for the crystal as relaxed in r²SCAN+U+rVV10 (U = 1.7 eV on Mn)", "program": "dft"}, "notes": ["The remaining notes are on the crystal's structure and ground state.", "In our tests on oxides, the gap in r²SCAN with a U missed measured ones by 0.5 eV on average, and was about as often too wide as too narrow.", "r²SCAN+U+rVV10 can choose the wrong magnetic order, or give one to a crystal that really has none."], "caution": "The crystal's structure or ground state is in some doubt; see the notes after the results.", "structure": {"cell": {"a": 5.742, "b": 15.526, "c": 7.801, "beta": 108.91}, "sites": [["Mn", "4e", 0.237, 0.1347, 0.4855], ["H", "4e", 0.0256, 0.7256, 0.7605], ["H", "4e", 0.0472, 0.5714, 0.8225], ["H", "4e", 0.2199, 0.6301, 0.9748], ["H", "4e", 0.2195, 0.6936, 0.5007], ["H", "4e", 0.2742, 0.0708, 0.9955], ["H", "4e", 0.4596, 0.5213, 0.1512], ["H", "4e", 0.445, 0.5531, 0.7108], ["C", "4e", 0.1394, 0.5731, 0.3596], ["C", "4e", 0.2086, 0.6677, 0.3677], ["P", "4e", 0.4876, 0.1792, 0.1641], ["O", "4e", 0.0201, 0.0446, 0.2811], ["O", "4e", 0.0342, 0.7138, 0.2242], ["O", "4e", 0.0567, 0.6282, 0.8808], ["O", "4e", 0.258, 0.5284, 0.4933], ["O", "4e", 0.2869, 0.1363, 0.0005], ["O", "4e", 0.4351, 0.2264, 0.666], ["O", "4e", 0.4576, 0.0415, 0.6626], ["O", "4e", 0.4889, 0.6327, 0.1585]], "relaxed_in": "r²SCAN+U+rVV10 (U = 1.7 eV on Mn)", "starting_structure": "a measured one from the Crystallography Open Database"}, "ground_state": {"method": "r²SCAN+U+rVV10", "program": "dft", "energy_above_hull_meV_per_atom": 94, "magnetic_order": "antiferromagnetic", "kind_of_order_is_decided_in_this_method": false}, "notes_on_the_results": {"notes": ["The anisotropy is not settled, since spin–orbit coupling cants the spins or mixes the levels too strongly for second variation to hold. Second variation gives K = 0.0276 MJ/m³, which isn't given as a value. Spin–orbit coupling is added to the collinear state by second variation. In r²SCAN the spin moments within atomic spheres are Mn ±4.16 μB. This calculation leaves out the U, so its moments and gap differ from the ground state's. Without spin–orbit coupling, and on a rough k-mesh, the gap is about 3.5 eV. The finest k-mesh has 128 points, with 345 empty bands and a smearing of 0.05 eV.", "The remaining notes are on the crystal's structure and ground state.", "The magnetic order is undecided, since the lowest states are too close to rank with confidence."]}, "run_times": {"this_calculation": ["r²SCAN single point with force-theorem magnetic anisotropy, 2 runs (76 atoms, 16 k-points, spin-polarised): 2.5 min and 11 min (128-point k-mesh for the non-self-consistent bands) on 16 vCPUs (AMD EPYC).", "pymatgen, Ewald sums of magnetic dipoles: 1 s on 4 vCPUs (AMD EPYC).", "Together these used 3.6 vCPU-hours."]}}